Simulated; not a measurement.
{"property": "capture of carriers at a defect's level", "host": "wurtzite AlN", "formula": "AlN", "space_group": "P6_3mc", "defect": "B on a site of Al next to Si on a site of Al", "symbol": "B_Al–Si_Al", "level": "(0/-1)", "series": ["Capture at the levels of B_Al–Si_Al in wurtzite AlN", "Capture at the (0/-1) level of B_Al in wurtzite AlN, alone and with a neighbouring defect", "Capture at the (0/-1) level of Si_Al in wurtzite AlN, alone and with a neighbouring defect"], "method": "Every value is calculated by DFT, and not measured, in our plane-wave PAW DFT code. Each is under its method's name: the screened hybrid HSE06; DD-r²SCAN, which is r²SCAN with a share of 1/ε∞ = 0.236 of unscreened exact exchange; the middle-range hybrid HISS; or plain r²SCAN, whose gap is too narrow. The cell has 160 sites, on r²SCAN's lattice, with one mean-value k-point and smooth cutoffs centred on 480 eV (HSE06 and HISS) and 510 eV (DD-r²SCAN and r²SCAN). Each charge's start came from a search of many sites, shapes and spins in r²SCAN and HSE06, on an earlier build. HSE06 relaxed those starts. To find two states that a downhill path joins, one charge's structure is then given the other charge and relaxed. Each method relaxed both states at those spins, and followed each along the line through the minima, with closed shells kept unpolarised. Lower electronic states were searched for at both minima's structures, and not at the other points. The points take a looser SCF tolerance than the default, which moved a test's energy by under 0.2 meV. Where the carrier leaves its orbital on the defect, the difference of the two curves is extended as a straight line. Levels have Kumagai and Oba's correction (Phys. Rev. B 89, 195205), and count from that method's own band edges. The ions beyond the cell are added, as a second vibration that a point charge displaces, to the relaxation energies, Huang–Rhys factors, light, barriers and cross-sections. Cross-sections follow Alkauskas, Yan and Van de Walle (Phys. Rev. B 90, 075202), on each method's anharmonic curves. All take HSE06's electron–phonon coupling with the bands within 26 meV of the edge, uncorrected for the cell's charge, and a point charge's Sommerfeld factor at HSE06's harmonic mean mass. That analysis is by our own code. There is no spin–orbit coupling, dispersion term, vibrational entropy or narrowing of the gap by vibrations.", "lab_check": {"result": "This kind missed most of the marks that were set before it was compared with measurements. Only its levels passed. The figures are HSE06's, mostly for Si, Ge and GaN, and no gate oxide or silicon nitride was checked.", "levels": "Passed in HSE06 and DD-r²SCAN, and missed in the other two. 55 of 57 were found, and missed by 0.13 eV on average (10% of the gap), and by up to 0.67. DD-r²SCAN's missed by 0.13, HISS's by 0.18 and r²SCAN's by 0.28. Differences within a host missed by 0.14 eV, which is 90% of their mean size, though those over 0.2 eV had the right sign in 93% of pairs. The only three in oxides (Ga₂O₃ and ZnO) were all about 0.4 eV too shallow (34 to 71% of their depth). HSE06's gaps of GaN and AlN are 8% too narrow, and the other hybrids' 5 to 16% too wide. Oxides' gaps may be further off.", "relaxation_energies": "Missed. 20 were too large by 0.17 eV on average (53% of the measured mean), as an offset and not a factor, and the other hybrids' were larger still. In GaN about 0.07 eV of that comes from how the measured ones are defined. Changes within a host were good to 28%, and those over 0.1 eV had the right sign in 96% of pairs. Ten phonon energies were 37% too low, largely as they leave out the ions beyond the cell.", "light": "Missed. All 16 energies were too low, by 0.45 eV on average (17%; DD-r²SCAN's missed by 12% and HISS's by 11%) and by up to 1.3 in ZnO, though changes over 0.2 eV within a host all had the right sign. Ten widths in GaN were within 11% on average, but their order was unreliable.", "cross_sections": "Missed badly. 30 of 44 got a value. The 16 that release under three times their relaxation energy were off by a median factor of 10, and by up to 10⁵. The other 14 were off by a median factor of about 6,000, and by up to 10¹⁰ or more, nearly all too low, as were all 7 at attractive centres.", "barriers": "Missed. The cross-sections' own had a value for only 11, which missed by 0.02 eV on average, or as much as their size. Of the 16 classical barriers on the curves, 8 were under 0.1 eV, and the rest were 0.12 to 2.3 eV. So a high barrier or a small cross-section here doesn't show that the real capture is slow."}, "known_error": "A random sample, of 69 levels of 25 defects, was repeated in HSE06 in a cell about twice as large, at one k-point. In gaps over 2 eV the levels moved by 0.3% of the gap on average, the relaxation energies by 1.5% of their mean and the barriers by 5% of theirs. In narrower gaps those were 1.3%, 7% and 27%, the last mostly in a few cases. Cross-sections typically moved under twofold, but at worst by over 10⁵ (in Ge). By the later, fuller set of those repeats, about one in nine distances between the minima, and one in seven Huang–Rhys factors, moved by 10% or more. Searching 26 crossings in all coordinates changed their barriers by about 20% of their mean, and lowered 5 by over 0.1 eV. In a small cell, VASP's HSE06 repeated 172 sums of the two relaxation energies to 0.3% of their mean in the wider gaps, and to 0.5% in the narrower. In one more it ended in another electronic state, and was 55% higher. A barrier that rests on an extended curve is rough. Searching 61 defects again, with three times the random moves, found a lower state at 7 of their 183 stable charges (4%).", "definitions": "Q is the mass-weighted distance along the straight line from the higher charge's minimum (x = 0) to the lower's (x = 1). A charge's relaxation energy is its energy at the other's structure above its own minimum. Its phonon energy is from the cell's curvature along Q about that minimum, and its Huang–Rhys factor counts the phonons in its relaxation. A barrier on the curves is the least classical energy at which the two states meet, with the carrier at its band's edge. Tunnelling or a crossing off the line can make a real activation energy far lower, and a repulsive centre's field adds to it. Marcus's is (released − λ)²/4λ, for the mean relaxation energy λ, where the two are within twofold. A capture is inverted if it releases more than the final charge's relaxation energy. Light's energies are vertical ones, between the level and that band's edge. They're given where they lie in the gap and both charges keep the carrier on the defect, and don't show that it glows. A width is at half height, for a Gaussian. It takes one vibration along the line for all those in the cell, and so is narrower than they would give wherever soft and stiff ones both take part. A cross-section is for direct capture by many phonons alone, into one final structure, and is the coefficient over √(3kT/m), with the density-of-states mass. It leaves out capture through excited or hydrogen-like states, other vibrations, Auger capture and light, so a real one can be far larger. The carrier is taken to be in its band, though many oxides trap holes by themselves. A host's atom between the sites, with an empty site beside it, has sometimes just swung aside by about 1 Å, with its bonds whole. A small v is a vacancy.", "band_gap_eV": {"HSE06": 5.59, "DD-r²SCAN": 6.65, "HISS": 6.62, "r²SCAN": 4.91}, "level_above_valence_band_eV": {"HSE06": 5.13, "DD-r²SCAN": 5.76, "HISS": 5.73, "r²SCAN": 4.62}, "distance_between_the_minima_u½Å": {"HSE06": 1.5, "DD-r²SCAN": 1.49, "HISS": 1.52, "r²SCAN": 1.49}, "longest_move_of_an_atom_Å": {"HSE06": 0.18, "DD-r²SCAN": 0.17, "HISS": 0.17, "r²SCAN": 0.18}, "part_of_each_relaxation_energy_from_ions_beyond_the_cell_eV": 0.2, "states": [{"charge": 0, "net_spin_μB": 1, "structure_in_HSE06": "One B lies 0.74 Å from a 4-fold site of Al, with 3 N at 1.59 Å. One Si lies on a 4-fold site of Al, with 4 N at 1.69 to 1.80 Å. Those two atoms are 3.78 Å apart.", "relaxation_energy_eV": {"HSE06": 1.41, "DD-r²SCAN": 1.5, "HISS": 1.55, "r²SCAN": 1.4}, "phonon_energy_meV": {"HSE06": 61, "DD-r²SCAN": 64, "HISS": 65, "r²SCAN": 61}, "Huang_Rhys_factor": {"HSE06": 22.0, "DD-r²SCAN": 22.0, "HISS": 23.0, "r²SCAN": 21.0}}, {"charge": -1, "net_spin_μB": 0, "structure_in_HSE06": "One B lies 0.92 Å from a 4-fold site of Al, with 3 N at 1.65 to 1.67 Å and 2 Al at 2.20 to 2.21 Å. One Si lies on a 4-fold site of Al, with 4 N at 1.68 to 1.80 Å. Those two atoms are 3.95 Å apart.", "relaxation_energy_eV": {"HSE06": 1.14, "DD-r²SCAN": 1.25, "HISS": 1.3, "r²SCAN": 1.1}, "phonon_energy_meV": {"HSE06": 71, "DD-r²SCAN": 73, "HISS": 74, "r²SCAN": 70}, "Huang_Rhys_factor": {"HSE06": 15.0, "DD-r²SCAN": 16.0, "HISS": 17.0, "r²SCAN": 15.0}}], "electron_capture": {"reaction": "B_Al–Si_Al(0) + e⁻ → B_Al–Si_Al(-1)", "centre": "neutral", "energy_released_eV": {"HSE06": 0.46, "DD-r²SCAN": 0.88, "HISS": 0.88, "r²SCAN": 0.29}, "barrier_on_the_curves_eV": {"DD-r²SCAN": 0.04, "HISS": 0.05}, "Marcus's_barrier_eV": {"HSE06": 0.13, "DD-r²SCAN": 0.04, "HISS": 0.05, "r²SCAN": 0.18}, "absorbed_light_that_frees_the_carrier_eV": {"HSE06": 1.87, "DD-r²SCAN": 2.38, "HISS": 2.43, "r²SCAN": 1.68}, "direct_multiphonon_cross_section_at_300_K_cm²": {"HSE06": 6.8e-16, "DD-r²SCAN": 1.5e-14, "HISS": 1.1e-14, "r²SCAN": 7.8e-17}, "its_range_among_the_hybrids_in_decades": 1.3, "in_HSE06": {"coupling_eV_per_u½Å": 0.14, "coupling_taken_at": "B_Al–Si_Al(-1)", "Sommerfeld_factor_at_300_K": 1.0, "coefficient_at_300_K_cm³_per_s": 1.5e-08, "cross_section_cm²": {"150 K": 5.1e-16, "450 K": 1.1e-15}, "its_activation_energy_near_300_K_eV": 0.02}}, "hole_capture": {"reaction": "B_Al–Si_Al(-1) + h⁺ → B_Al–Si_Al(0)", "centre": "attractive", "energy_released_eV": {"HSE06": 5.13, "DD-r²SCAN": 5.76, "HISS": 5.73, "r²SCAN": 4.62}, "barrier_rests_on_an_extended_curve_in": "HSE06 and r²SCAN", "barrier_on_the_curves_eV": {"HSE06": "over 2.5", "DD-r²SCAN": "over 2.5", "HISS": "over 2.5"}, "Marcus's_barrier_eV": {"HSE06": "over 2.5", "DD-r²SCAN": "over 2.5", "HISS": "over 2.5", "r²SCAN": 2.28}, "emitted_light_eV": {"HSE06": 3.73, "DD-r²SCAN": 4.27, "HISS": 4.19, "r²SCAN": 3.22}, "its_width_at_0_K_eV": {"HSE06": 0.78, "DD-r²SCAN": 0.81, "HISS": 0.83, "r²SCAN": 0.78}, "doubts_on_the_cross_section": "In HSE06 the capture releases over three times its relaxation energy, where one vibration gives far too little, and other routes usually take over. An attractive centre often captures much faster through its hydrogen-like states.", "direct_multiphonon_cross_section_at_300_K_cm²": {"HSE06": "under 1e-24", "DD-r²SCAN": "under 1e-24", "HISS": "under 1e-24", "r²SCAN": "under 1e-24"}, "in_HSE06": {"coupling_eV_per_u½Å": 0.031, "coupling_taken_at": "B_Al–Si_Al(0)", "Sommerfeld_factor_at_300_K": 16.0}}, "agreement_between_methods": {"the_level_lies": {"in the gap's upper half": "HSE06, DD-r²SCAN, HISS and r²SCAN"}, "the_lower_barrier_on_the_curves_is": {"the electron's": "HSE06, DD-r²SCAN, HISS and r²SCAN"}, "the_electron's_capture_is": {"not inverted": "HSE06, DD-r²SCAN, HISS and r²SCAN"}, "the_hole's_capture_is": {"inverted": "HSE06, DD-r²SCAN, HISS and r²SCAN"}, "range_of_λ_among_the_hybrids_as_percent_of_its_mean": 11}, "atoms_in_HSE06": {"orbital_that_takes_the_carrier": "By Löwdin's projections at x = 0.5 and one k-point, which can make like atoms differ, it has 42% on B1 (mostly p), 8% on Al1 (mostly p), 8% on Al2 (mostly p) and 6% on N1 (mostly p), and 3% on the half of the atoms that is furthest from the defect.", "bonds_and_near_distances_that_change_most_Å_from_0_to_-1": ["Al2–B1 2.479 → 2.209", "Al1–B1 2.461 → 2.195", "Al2–N10 1.933 → 2.046", "Al1–N9 1.937 → 2.050", "N3–B1 1.595 → 1.673", "N1–B1 1.590 → 1.658"], "columns": "atom | place at x = 0, in Å from the defect's middle | move to x = 1, in Å | moments at x = 0 and 1, in μB | Bader charges likewise", "nearest_atoms": ["B1 | 1.87 0.20 0.13 | 0.15 0.09 0.03 | 0.34 0.00 | 1.64 0.78", "Si1 | -1.87 -0.20 -0.13 | -0.01 0.00 0.00 | 0.00 0.00 | 3.13 3.13", "N1 | 2.69 -0.93 -0.63 | -0.01 -0.06 -0.04 | 0.07 0.00 | -2.45 -2.40", "N2 | 1.32 1.48 -0.63 | -0.06 0.01 -0.04 | 0.06 0.00 | -2.45 -2.40", "N3 | 1.36 -0.10 1.61 | -0.01 0.00 0.03 | 0.05 0.00 | -2.42 -2.40", "N4 | -0.58 -1.11 -0.72 | -0.03 -0.01 -0.01 | 0.00 0.00 | -2.40 -2.40", "N5 | -1.86 1.51 -0.67 | -0.01 0.00 0.00 | 0.00 0.00 | -2.46 -2.47", "N6 | -3.39 -0.99 -0.67 | -0.01 0.00 0.00 | 0.00 0.00 | -2.46 -2.47", "N7 | -1.85 -0.15 1.66 | 0.00 0.00 0.00 | 0.00 0.00 | -2.47 -2.47", "Al1 | 4.31 -0.08 -0.07 | -0.12 0.08 0.04 | 0.09 0.00 | 2.47 2.46", "Al2 | 2.86 2.46 -0.07 | 0.01 -0.14 0.04 | 0.08 0.00 | 2.47 2.47", "N8 | 4.43 1.68 -0.73 | 0.06 0.04 -0.05 | 0.03 0.00 | -2.50 -2.50", "N9 | 5.88 -1.03 -0.68 | -0.03 0.02 0.01 | 0.00 0.00 | -2.48 -2.47", "N10 | 2.82 4.29 -0.69 | 0.00 -0.03 0.02 | 0.00 0.00 | -2.48 -2.47"]}, "curves_in_HSE06": {"columns": "x | Q in u½Å | the cell's energy in eV above its own minimum, of B_Al–Si_Al(0) | of B_Al–Si_Al(-1). Brackets mark a point that the curve leaves out, as one charge's electrons are changing their state there or before it, and a dash one that wasn't obtained.", "points": ["-2.00 | -2.99 | 2.716 | –", "-1.40 | -2.10 | 1.374 | –", "-0.83 | -1.24 | 0.546 | (2.052)", "-0.36 | -0.54 | 0.117 | 1.449", "0.00 | 0.00 | 0.000 | 0.937", "0.25 | 0.37 | 0.066 | 0.588", "0.50 | 0.75 | 0.278 | 0.288", "0.75 | 1.12 | 0.654 | 0.078", "1.00 | 1.50 | 1.206 | 0.000", "1.34 | 2.01 | 2.266 | 0.171", "1.63 | 2.44 | 3.457 | 0.623", "1.92 | 2.88 | 4.953 | 1.422", "2.21 | 3.31 | (6.743) | 2.624"]}, "host_crystal": {"primitive_cell_Å": ["3.1071 0.0000 0.0000", "-1.5536 2.6908 0.0000", "0.0000 0.0000 4.9789"], "supercell_matrix": [[-4, 0, 0], [1, -2, 2], [2, 5, 0]], "nearest_image_Å": 12.4, "means_over_directions_in_r²SCAN": {"optical_permittivity": 4.24, "static_permittivity": 8.23, "mean_longitudinal_optical_phonon_meV": 113}, "masses_of_one_band_and_valley_in_HSE06": {"electron": {"density_of_states": 0.3, "harmonic_mean": 0.3}, "hole": {"density_of_states": 1.6, "harmonic_mean": 0.64}}}, "run_times": ["HSE06 relaxation and search for lower electronic states in our DFT code, 3 runs (160 atoms): 16 to 24 s each on one H100.", "HSE06 in our DFT code: both charges' relaxations, the points of both curves, and the searches for lower electronic states (160 atoms): 113 s on one H100.", "HSE06 relaxation of the perfect supercell, and band edges in the primitive cell, in our DFT code (160 atoms): 16 s on one H200.", "HSE06 electron–phonon couplings with the band edges in our DFT code (160 atoms): 86 s on one H100.", "DD-r²SCAN in our DFT code: both charges' relaxations, the points of both curves, and the searches for lower electronic states (160 atoms): 142 s on one H100.", "DD-r²SCAN relaxation of the perfect supercell, and band edges in the primitive cell, in our DFT code (160 atoms): 17 s on one H200.", "HISS in our DFT code: both charges' relaxations, the points of both curves, and the searches for lower electronic states (160 atoms): 185 s on one H100.", "HISS relaxation of the perfect supercell, and band edges in the primitive cell, in our DFT code (160 atoms): 34 s on one H200.", "r²SCAN in our DFT code: both charges' relaxations, the points of both curves, and the searches for lower electronic states (160 atoms): 415 s on 32 vCPUs (Intel Xeon 6975P-C).", "r²SCAN relaxation of the perfect supercell, and band edges in the primitive cell, in our DFT code (160 atoms): 12 s on one H200."]}